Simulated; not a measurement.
{"formula": "HfCo3B", "space_group": "Pm-3m", "property": "Bader charges", "method": {"name": "r²SCAN, with Bader's analysis of the density", "program": "our DFT code", "known_error": "In our tests on over 100 crystals, our DFT code's and VASP's mean charges of an element differed by 0.01 e in the median, and by about 0.3 e at most, in perchlorates, where our DFT code's match a calculation with all the electrons."}, "notes": ["A Bader charge is not an oxidation state: in a salt it's usually smaller, and in an alloy it also counts how the atoms share the space.", "Our own script averages the atoms' charges, and gives any maximum of the density on a bond between two like atoms of a non-metal or metalloid to those atoms.", "Electrons between the atoms, as in an electride, count as an atom's unless the density has a maximum there.", "The values leave out spin–orbit coupling.", "The remaining notes are on the crystal's structure and ground state.", "r²SCAN puts the magnetic metals Cr, Fe and Co too low in energy beside many of their compounds, so one that has been made can seem unstable, most of all where that element is among its competing phases.", "r²SCAN can give a metal moments that are too large, or that the real one lacks, and can choose the wrong order."], "caution": "The crystal's structure or ground state is in some doubt; see the notes after the results.", "values": {"mean_charges_e": {"Hf": 1.71, "Co": -0.39, "B": -0.53}, "mean_basin_volumes_Å3": {"Hf": 12.6, "Co": 12.2, "B": 7.3}}, "structure": {"cell": {"a": 3.841}, "sites": [["Hf", "1a", 0, 0, 0], ["Co", "3c", 0, 0.5, 0.5], ["B", "1b", 0.5, 0.5, 0.5]], "relaxed_in": "r²SCAN", "starting_structure": "a calculated one from the Alexandria database"}, "ground_state": {"method": "r²SCAN", "program": "our DFT code", "energy_above_hull_meV_per_atom": 120, "magnetic_order": "antiferromagnetic"}, "notes_on_the_results": {"notes": ["The remaining notes are on the crystal's structure and ground state.", "In its magnetic order, a distortion strains the crystal by up to 1.8%, which is averaged out in the structure that is given."]}, "run_times": {"this_property": ["Our DFT code, r²SCAN single point with Bader charges (10 atoms, 9×9×9 k-mesh, spin-polarised): 32 s on 16 vCPUs (AMD EPYC)."]}}